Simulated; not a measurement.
{"formula": "Fr2ZrW3O12", "space_group": "C2", "property": "relaxed structure and formation energy", "method": {"name": "r²SCAN+U (U = 3 eV on W)", "program": "dft", "known_error": "On oxides and halides with a U in our tests, it missed measured formation enthalpies by 0.03 eV per atom and volumes by 1% on average."}, "notes": ["A learned potential took the relaxation's first steps, and DFT finished it. No distortion of lower symmetry was looked for, except any that an order of spins or orbitals brings, so the crystal may be unstable against one.", "The values with spin–orbit coupling rest on a further run, with no atom moved. All the others leave it out.", "The hull is built from a list of measured and predicted phases of these elements, in the same method. Most of those were relaxed by a learned potential and then loosely by DFT, which in a few left the potential's cell as it was.", "The energies of the metals with a U, and of O₂, F₂ and Cl₂, each have a shift that is fitted to measured formation enthalpies.", "A label such as W1 counts that element's sites, in the structure's order.", "Our list of phases has no other structure of this formula, so none was compared.", "Nearly all the compounds of Fr from which the hull is built are copies of like elements' compounds, so a missing competing phase is likelier than usual.", "Francium has no stable isotope, so this crystal is radioactive.", "The formation energy isn't corrected for spin–orbit coupling.", "In our tests on oxides, the gap in r²SCAN with a U missed measured ones by 0.5 eV on average, and was about as often too wide as too narrow."], "structure": {"cell": {"a": 12.838, "b": 7.461, "c": 7.419, "beta": 125.12}, "sites": [["Fr", "4c", 0.1272, 0, 0.3772], ["Zr", "2a", 0, 0.5246, 0], ["W", "2b", 0, 0.4811, 0.5], ["W", "4c", 0.247, 0.7359, 0.9808], ["O", "4c", 0.0619, 0.5245, 0.329], ["O", "4c", 0.1215, 0.3233, 0.6895], ["O", "4c", 0.1269, 0.6919, 0.6923], ["O", "4c", 0.1317, 0.3273, 0.0583], ["O", "4c", 0.1353, 0.717, 0.0658], ["O", "4c", 0.1905, 0.0117, 0.9396]], "relaxed_in": "r²SCAN+U (U = 3 eV on W)", "before_relaxation": {"source": "a guess, made by putting other elements into another crystal's structure, with its cell estimated from like compounds, by learned potentials and a fit to DFT's volumes", "space_group": "C2", "cell": {"a": 12.877, "b": 7.529, "c": 7.455, "beta": 124.79}, "sites": [["Fr", "4c", 0.1313, 0, 0.3811], ["Zr", "2a", 0, 0.5359, 0], ["W", "2b", 0, 0.4852, 0.5], ["W", "4c", 0.2473, 0.7424, 0.9783], ["O", "4c", 0.064, 0.5325, 0.3314], ["O", "4c", 0.1209, 0.3296, 0.6891], ["O", "4c", 0.1263, 0.7018, 0.6916], ["O", "4c", 0.1307, 0.3349, 0.0589], ["O", "4c", 0.1372, 0.7252, 0.0702], ["O", "4c", 0.1896, 0.0197, 0.9409]]}}, "values": {"formation_energy_eV_per_atom": -2.57, "energy_above_hull_meV_per_atom": 0, "band_gap_eV": 3.52, "gap_is_direct": false, "least_direct_gap_eV": 3.54, "density_g_per_cm3": 7.32, "volume_Å3_per_atom": 16.14, "magnetic_order": "none", "band_gap_with_spin_orbit_eV": 3.43, "least_direct_gap_with_spin_orbit_eV": 3.43, "dimensions_of_bonding": 3, "is_polar": true, "nearest_neighbours_Å": {"W–O": 1.8, "Zr–O": 2.08, "Fr–O": 3.17}, "neighbours": {"Fr": "18 O at 3.17 to 3.97 Å", "Zr": "6 O (2 at 2.08 and 4 at 2.09 Å) [ZrO₆ octahedron]", "W1 and W2": "6 O (4 at 1.80 to 1.88 and 2 at 2.12 to 2.14 Å) [WO₆ octahedron, uneven bonds, angles 81 to 99°]", "O1 and O4": "1 W at 1.87 Å, 1 Zr at 2.09 Å (W–O–Zr 140 to 151°) and 2 Fr at 3.27 to 3.72 Å", "O2": "2 W at 1.81 and 2.12 Å (149° apart) and 3 Fr (1 at 3.37, 1 at 3.77 and 1 at 3.80 Å)", "O3 and O6": "2 W (1 at 1.80 to 1.81 and 1 at 2.12 to 2.14 Å) (137 to 143° apart) and 3 Fr (1 at 3.28 to 3.34 and 2 at 3.76 to 3.78 Å)", "O5": "1 W at 1.88 Å, 1 Zr at 2.08 Å (W–O–Zr 132°) and 3 Fr (1 at 3.17, 1 at 3.72 and 1 at 3.81 Å)"}, "shortest_distances_of_other_pairs_Å": {"Zr–W": 3.62, "W–W": 3.66}, "lowest_mixture_of_other_formulas": [{"formula": "Fr6W11O36", "space_group": "R-3c", "share_of_atoms": 0.736, "formation_energy_eV_per_atom": -2.301, "structure_is_by_analogy": true}, {"formula": "ZrO2", "space_group": "P2_1/c", "share_of_atoms": 0.167, "formation_energy_eV_per_atom": -3.841, "structure_is_from": "the Materials Project"}, {"formula": "Fr2WO4", "space_group": "Pnma", "share_of_atoms": 0.097, "formation_energy_eV_per_atom": -2.27, "structure_is_by_analogy": true}], "energy_above_that_mixture_meV_per_atom": -15}, "notes_on_the_results": {"notes": ["Through its 6 O, Zr shares corners with 6 W. Through its 6 O, each W shares corners with 2 Zr and 4 W (W–O–W 137 to 149°). That count leaves out Fr.", "The formation energy is relative to bcc Fr (a calculated form, as the solid has never been made), ω-Zr (not its usual form), W's fitted energy and O₂'s fitted energy.", "The relaxed crystal is itself among the listed phases, one built by analogy with a form of Cs₂ZrW₃O₁₂.", "No moments survive from a start with parallel spins.", "Occupations of the d shells' natural orbitals, out of 1 for each spin, with U = 3 eV on W: W1, 0.39, 0.38, 0.35 × 2, 0.32 in both spins; W2, 0.39, 0.38, 0.35 × 2, 0.32 in both spins.", "The band gap is indirect, from a point near k = (1.02, 0, −0.44) to the zone-boundary point k = (1, 0, 0). The least direct gap lies at the zone-boundary point k = (1, 0, 0). Here k is in the reciprocal axes of the conventional cell."]}, "run_times": {"relaxation_and_ground_state": ["The learned potential PET-MAD, first guess at the structure, which DFT may not use (18 atoms): 16 s on 4 vCPUs (Intel Xeon).", "r²SCAN+U single point, 2 runs (18 atoms): 45 s (24 k-points) and 97 s (3×3×3 k-mesh, spin-polarised) on 4 vCPUs (Intel Xeon).", "r²SCAN+U single point (18 atoms, 5×5×5 k-mesh): 14 s on 16 vCPUs (AMD EPYC).", "r²SCAN+U relaxation (18 atoms, 3×3×3 k-mesh, 9 steps): 44 s on 16 vCPUs (AMD EPYC).", "r²SCAN+U single point with band energies, 3 runs (18 atoms, 5×5×5 k-mesh): from 17 s (bands at 27 k-points) to 35 s (bands at 79 k-points) on 16 vCPUs (AMD EPYC), summing to 69 s.", "r²SCAN+U+SOC single point with band energies (18 atoms, 24 k-points, bands at 11 k-points): 80 s on 16 vCPUs (Intel Xeon).", "Together these used 66 vCPU-minutes."]}}